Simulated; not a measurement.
{"material": "A free film of polar orthorhombic (Pca2₁) Hf0.5Zr0.5O2 with (011) faces, 8 layers of cations thick, at its crystal's own lattice, with 1 × (3 O replaced by 2 N) on each face of the cell", "series": ["A free film of polar orthorhombic (Pca2₁) Hf0.5Zr0.5O2 with (011) faces, 8 layers of cations thick, at its crystal's own lattice, with both faces ended alike. What changes is the ending.", "A free film of a compound in the phase polar orthorhombic (Pca2₁) with (011) faces, 8 layers of cations thick, at its crystal's own lattice, with 1 × (3 O replaced by 2 N) on each face of the cell. What changes is the compound.", "A free film of Hf0.5Zr0.5O2 with faces that come from the fluorite cube's {110}, 8 layers of cations thick, at its crystal's own lattice, with 1 × (3 O replaced by 2 N) on each face of the cell. What changes is the phase and its face."], "method": "Plane-wave PAW DFT in VASP 6.6.1, with static nuclei and a 600 eV cutoff, on a neutral periodic film of Zr8Hf8O26N4 with 14 Å of vacuum and a dipole correction. It was cut from the crystal's r²SCAN+rVV10 structure (indexed on a cell of 5.248, 5.039 and 5.061 Å at 90.0°, 90.2° and 90.0°), with a face of 5.248 × 7.142 Å at 89.9°. Hf and Zr fill alternate planes, which cross the film. Energies are on a 2×1 k-mesh that is shifted off Γ. Levels are on a 2×2 one with Γ, which can miss a band's edge, and so are HSE06's energies, as differences from r²SCAN+rVV10's. One-shot HSE06 is HSE06's energy and levels on r²SCAN+rVV10's orbitals, without self-consistency. There is no vibrational energy, substrate or electrode. The learned potential PET-MAD, with an electrostatic term of ours, relaxed 1918 arrangements of a face on 2 cuts of the crystal, with the inside held, and then 59 whole films. It also relaxed 3 starts made from the forms that like films take at another thickness or strain, in a smaller cell or in a like compound, or from its own with Hf and Zr exchanged. With steps from PET-MAD, r²SCAN+rVV10 relaxed 5 structures, and this is the lowest that keeps the phase. The others ended +0.01, +0.59, +0.80 and +0.80 eV from it. No larger cell was searched, and no other phase unless this film or a like one fell into it. Every atom was free, with no symmetry. The other functionals' values are single points on that structure and on its crystal's. By our own marks, a film keeps its phase if at most a twentieth of its middle layers' bonds break, as few are new, and as vectors they lie within 0.35 Å of the crystal's on average. A bond that moves by over 1.2 Å counts as broken.", "known_errors": ["We have no measured energy for this sort of ending.", "The crystals' ionisation energies in HSE06, one-shot or self-consistent, against 9 from photoemission on oxides and GaN: 7% off on average (our mark is 10%), and 3 are too large in size; the changes between them are 71% off (mark 50%), and 24 of 27 go the right way. This missed our marks.", "A search with twice the effort, from another seed, found a lower form, by over 0.02 J/m², in 3 of 34 films with an ending or moved ions that keep their phase. The largest gain was 0.09 J/m², or 8% of their mean surface energy.", "The records give the forms so found, but a film with no such start may have missed as much.", "In PBEsol, Quantum ESPRESSO's energies for each area differ from VASP's by 1.1% on average, in 82 of our bare films.", "On average over the 306 of our bare Hf0.5Zr0.5O2 films that had both, one-shot HSE06 differs from self-consistent HSE06 by 0.2% in the energy for each area, +0.05 eV (+0.6%) in the ionisation energy and +0.13 eV (+2.4%) in the gap."], "doubts": ["Some of these results are doubtful; see the notes after them."], "thickness_at_the_crystal's_density_nm": 1.43, "r²SCAN+rVV10_phase": "Of the 81 bonds that its middle has as cut, it has broken 2, and it has made 3 new. As vectors they lie 0.33 Å from the crystal's. The coordination there is 6.7. So it keeps its phase.", "energies": {"about": "The film's energy over that of its crystal and the gases, for the area of its two faces, so it's their mean. The cell takes up 4 NH3 and gives off 6 H2O, as free molecules at 0 K.", "excess_energy_J_per_m2": {"r²SCAN+rVV10": 3.846, "r²SCAN": 3.541, "PBEsol": 3.228, "LDA": 3.662, "one-shot HSE06": 3.196, "HSE06": 3.193, "spread_as_percent_of_the_main_value": 17}, "the_compound's_usual_phase": "monoclinic (P2₁/c)", "the_film's_energy_over_that_phase's_crystal_and_the_gases_meV_per_cation": {"r²SCAN+rVV10": 1163.2, "r²SCAN": 1090.1, "PBEsol": 999.1, "LDA": 1114.2, "one-shot HSE06": 1000.8, "HSE06": 1000.1}, "its_own_crystal's_part_of_that_meV_per_cation": {"r²SCAN+rVV10": 38.7, "r²SCAN": 54.6, "PBEsol": 55.2, "LDA": 43.3, "one-shot HSE06": 66.1, "HSE06": 66.5}, "coverage": "2.67 × (3 O replaced by 2 N) per nm²", "energy_of_the_change_from_the_bare_film_eV": {"for": "each (3 O replaced by 2 N)", "r²SCAN+rVV10": 4.236, "r²SCAN": 4.126, "PBEsol": 3.686, "LDA": 4.174, "one-shot HSE06": 3.651, "HSE06": 3.653, "methods_agree_on_the_sign": "yes"}}, "r²SCAN+rVV10_stress": {"about": "The film's stress beyond its crystal's, as the mean of its two faces. It's positive where a face would shrink, and x is along the cell's first axis.", "excess_stress_N_per_m": {"xx": -0.32, "yy": 3.68, "xy": -0.33}}, "r²SCAN+rVV10_polarisation": {"the_crystal's_bound_charge_by_formal_charges": "0.91 e on each face of the cell (39 μC/cm²), positive on the bottom", "cations'_mean_shift_against_the_anions_along_x_y_and_the_normal_A": {"in_the_crystal": [0.016, 0.204, -0.203], "in_the_film's_middle": [0.068, 0.216, -0.04]}, "about_that_shift": "The film's is the crystal's, plus the mean change in each middle cation's offset from the centre of the 8 anions that are its nearest in the unstrained crystal.", "that_shift_in_the_middle_along_the_crystal's_as_percent_of_it": 64}, "levels_eV": {"the_top's_vacuum_over_the_bottom's": {"r²SCAN+rVV10": 0.58, "r²SCAN": 0.58, "PBEsol": 0.51, "LDA": 0.51, "HSE06": 0.64}, "about_the_edges": "Against the vacuum beside each face. The film's own edges are its last filled and first empty levels, wherever in the film they lie. The crystal's edges are those of the bulk, placed by the mean potential at the middle layers' cations, so they leave out surface states and confinement.", "the_film's_own_edges": {"r²SCAN+rVV10": {"top": {"ionisation_energy": 5.54, "electron_affinity": 2.94}, "bottom": {"ionisation_energy": 4.96, "electron_affinity": 2.36}, "gap": 2.6}, "one-shot HSE06": {"top": {"ionisation_energy": 6.04, "electron_affinity": 2.49}, "bottom": {"ionisation_energy": 5.46, "electron_affinity": 1.91}, "gap": 3.55}, "HSE06": {"top": {"ionisation_energy": 6.01, "electron_affinity": 2.57}, "bottom": {"ionisation_energy": 5.37, "electron_affinity": 1.93}, "gap": 3.44}}, "the_crystal's_edges": {"r²SCAN+rVV10": {"top": {"ionisation_energy": 6.99, "electron_affinity": 2.42}, "bottom": {"ionisation_energy": 6.41, "electron_affinity": 1.84}, "gap": 4.58}, "one-shot HSE06": {"top": {"ionisation_energy": 7.75, "electron_affinity": 1.95}, "bottom": {"ionisation_energy": 7.17, "electron_affinity": 1.37}, "gap": 5.79}, "HSE06": {"top": {"ionisation_energy": 7.72, "electron_affinity": 2.01}, "bottom": {"ionisation_energy": 7.09, "electron_affinity": 1.38}, "gap": 5.71}}, "change_in_the_crystal's_ionisation_energy_from_the_bare_film_as_the_faces'_mean": {"r²SCAN+rVV10": 0.45, "one-shot HSE06": 0.46, "HSE06": 0.46, "methods_agree_on_the_sign": "yes"}}, "r²SCAN+rVV10_structure": {"about": "Coordinations are Hoppe's effective ones, with their weighted bond lengths. An anion's charge is Bader's, with its hydrogens'. A face's anions are those down to 1.2 Å under its outer layer of cations.", "space_group_within_0.05_A": "P1", "its_cut_leaves_two_like_faces": false, "the_crystal": {"coordination": 6.8, "bond_A": 2.139, "bader_charge_e": 2.67, "anions": ["4 O on 3 cations at 2.11 Å, -1.33 e", "4 O on 4 cations at 2.18 Å, -1.34 e"]}, "layers_of_cations_from_the_top": {"coordination": [4.8, 6.3, 6.6, 6.4, 6.8, 6.8, 6.2, 4.7], "bond_A": [2.061, 2.154, 2.157, 2.127, 2.142, 2.159, 2.154, 2.059], "bader_charge_e": [2.52, 2.57, 2.61, 2.66, 2.67, 2.63, 2.57, 2.5]}, "spacings_between_them_A": [1.633, 1.745, 1.822, 1.845, 1.693, 1.802, 1.624], "their_changes_from_the_crystal's_percent": [-8.1, -2.7, 2.6, 2.8, -4.7, 0.5, -8.6], "each_face's_anions_and_any_foreign_ones_inside": {"top": ["1 O on 2 cations at 2.04 Å, -1.33 e", "3 O on 3 cations at 2.12 Å, -1.32 e"], "bottom": ["1 O on 2 cations at 2.02 Å, -1.32 e", "3 O on 3 cations at 2.12 Å, -1.32 e"], "inside": ["4 N on 4 cations at 2.14 Å, -1.68 e"]}, "cell_A": [[5.248, 0.0, 0.0], [0.018, 7.142, 0.0], [0.0, 0.0, 27.8]], "fractional_positions": {"O": "0.5034 0.9583 0.7479; 0.2427 0.4759 0.7315; 0.7159 0.4405 0.7222; 0.1106 0.1877 0.6850; 0.6214 0.1421 0.6593; 0.3358 0.4494 0.6185; 0.8478 0.3978 0.5997; 0.2547 0.0019 0.5969; 0.7472 0.9579 0.5852; 0.1195 0.7188 0.5515; 0.5998 0.6265 0.5330; 0.2262 0.2499 0.5329; 0.7270 0.2128 0.5226; 0.8330 0.8780 0.4758; 0.3003 0.9722 0.4739; 0.2313 0.5067 0.4688; 0.7362 0.4690 0.4540; 0.1810 0.2404 0.4106; 0.6570 0.1325 0.4103; 0.2523 0.7362 0.4028; 0.7464 0.7435 0.3908; 0.7845 0.3979 0.3428; 0.6366 0.0300 0.3095; 0.7483 0.7032 0.2819; 0.2165 0.7384 0.2668; 0.0231 0.2258 0.2521", "Zr": "0.4525 0.2195 0.7200; 0.9613 0.9612 0.6504; 0.4595 0.7280 0.6037; 0.9489 0.4862 0.5303; 0.4551 0.2570 0.4702; 0.0046 0.9724 0.4106; 0.4486 0.7549 0.3286; 0.0025 0.4806 0.2833", "Hf": "0.4857 0.6973 0.7183; 0.9997 0.4888 0.6704; 0.5225 0.2292 0.5915; 0.0217 0.9919 0.5338; 0.5175 0.7221 0.4612; 0.0107 0.5062 0.3990; 0.4599 0.2202 0.3513; 0.9741 0.9659 0.2797", "N": "0.2147 0.7472 0.6672; 0.7245 0.7193 0.6603; 0.1781 0.9937 0.3399; 0.2730 0.4779 0.3360"}}, "notes_on_the_results": {"doubts": ["By formal charges, the crystal's polarisation and any moved ions leave over 11 μC/cm² on each face. So its energy and stress include those of the field and the changed polarisation throughout it, and aren't its faces' own.", "The bare film that its change counts from is only metastable, 0.35 J/m² over one that has left the phase, in r²SCAN+rVV10."]}, "run_times": ["a crystal's r²SCAN+rVV10 relaxation in VASP, with steps from PET-MAD, 5 runs (12 to 24 atoms): 246 to 776 s each on 16 vCPUs (AMD EPYC, Intel Xeon).", "a search of the faces with the learned potential PET-MAD, 6 runs (46 to 48 atoms): 309 to 1,463 s each on 16 vCPUs (AMD EPYC, Intel Xeon).", "a film's r²SCAN+rVV10 relaxation in VASP, with steps from PET-MAD, 11 runs (46 to 48 atoms): 395 to 2,193 s each on 16 vCPUs (AMD EPYC, Intel Xeon).", "relaxations with the learned potential PET-MAD, 3 runs (46 to 48 atoms): 39 to 83 s each on 8 vCPUs (AMD EPYC, Intel Xeon).", "a film's single points in VASP, in r²SCAN+rVV10, r²SCAN, PBEsol and the LDA, with Bader's charges by critic2, 2 runs (46 to 48 atoms): 484 to 595 s each on 16 vCPUs (Intel Xeon).", "a film's one-shot HSE06 single point in VASP, after one in r²SCAN+rVV10, 2 runs (46 to 48 atoms): 780 to 901 s each on 16 vCPUs (AMD EPYC).", "a film's HSE06 single point in VASP, after one in r²SCAN+rVV10, 2 runs (46 to 48 atoms): 4,811 to 5,111 s each on 32 vCPUs (AMD EPYC).", "a crystal's single points in VASP, in r²SCAN+rVV10, r²SCAN, PBEsol and the LDA, with Bader's charges by critic2 (12 atoms): 135 s on 8 vCPUs (AMD EPYC).", "a crystal's one-shot HSE06 single point in VASP, after one in r²SCAN+rVV10, 3 runs (12 atoms): 174 to 210 s each on 8 vCPUs (AMD EPYC).", "a crystal's HSE06 single point in VASP, after one in r²SCAN+rVV10, 3 runs (12 atoms): 929 to 1,441 s each on 32 vCPUs (AMD EPYC).", "a crystal's single points in VASP, in r²SCAN+rVV10, r²SCAN, PBEsol and the LDA, with Bader's charges by critic2, 2 runs (12 atoms): 169 to 322 s each on 16 vCPUs (AMD EPYC).", "a molecule's r²SCAN+rVV10 relaxation in VASP, and its single points in the other functionals, 2 runs (3 to 4 atoms): 344 to 457 s each on 16 vCPUs (AMD EPYC, Intel Xeon)."]}